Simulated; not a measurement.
{"fragment": "CH3C(CH)N", "formula": "C3H4N", "face": "Ni(111)", "about": "Part of a network of reactions for the thermal atomic layer deposition of Ni on itself. The slab was cut from the crystal at rev-vdW-DF2's lattice (a = 3.497 Å), and is 6.1 Å thick, with its lowest 50% of atoms held. It's a magnet in rev-vdW-DF2, with up to 0.7 μB on an atom, and the learned potentials that proposed its structures take no spin. In rev-vdW-DF2's tests of this slab with Cl, CO and an adatom, a finer k-mesh than the energies' moved an energy of adsorption by up to 0.01 eV (0.8%), a wider cell (where the site was the same) by 0.007 eV (0.4%), and more held layers by 0.01 eV (0.6%), where the percentages are of those energies' mean size. r²SCAN+rVV10 makes the clean slab a stronger magnet than rev-vdW-DF2 does (0.81 μB an atom against 0.65), and can stand apart on it: counted from CH₄ and H₂, it puts a C atom 0.48 eV higher, against at most 0.13 on the pure metals without spin.", "method": "Plane-wave PAW DFT. rev-vdW-DF2 made the structures and vibrations, from starts that learned potentials proposed, and r²SCAN+rVV10, optB88-vdW and RPBE are single points on those structures. optB88-vdW is close kin to rev-vdW-DF2, so their agreement shows little, and RPBE has no dispersion, so it binds large fragments too weakly. A star marks what is adsorbed. Each fragment is alone in its cell on a clean face, where a film that grows is crowded and rough. Energies are electronic, with no zero-point energy unless they say so. The slab is Ni64, with its lowest 32 atoms held, in a cell of 0.85 nm² by 22.5 Å, with a dipole correction. Its k-mesh is 2×2 shifted for structures and 3×3 shifted for energies, which are extrapolated from a Gaussian smearing of 0.2 eV. Each energy had a search for lower electronic states. rev-vdW-DF2's also tested for a magnet, and the other methods have spin only where it found one. Free molecules and solids were relaxed in rev-vdW-DF2 too, in cells and meshes of their own, and each method has one cutoff for them and the slab. Atoms count as bonded within 1.22 times the sum of their covalent radii plus 0.1 Å, and hollows of different stacking aren't told apart. Wavenumbers are with the slab held still, so by the reduced mass the stretch of a bond to one of its atoms is too low, by up to about half where that atom is much the lighter.", "search": "The learned potential PET-MAD relaxed 112 starts, which were made by docking it at random sites. It then tried 64 changes to the lowest. Another learned potential relaxed 144 more starts. DFT relaxed 2 of the proposed structures.", "known_errors": ["Against 9 binding energies of H, O and small molecules on Ru, Rh and Ir, derived from measurements, the mean absolute error was 0.33 eV (29% of the mean size) in rev-vdW-DF2, 0.49 (43%) in r²SCAN+rVV10, 0.33 (29%) in optB88-vdW and 0.29 (25%) in RPBE. In rev-vdW-DF2, all of them were too strong. RPBE's error is mostly that of NH₃ and two alkanes, which it binds too weakly or not at all. In rev-vdW-DF2, 7 differences between them of over 0.2 eV (0.61 on average) were 25% off, and 100% had the right sign. So rev-vdW-DF2 missed our pass mark (0.2 eV and 25%, with differences under 50% off and 85% right in sign). Trends between faces are barely tested. No measured case had a halogen, a precursor or a large ligand, or was on Mo or a compound.", "A random 75 early fragments were searched again, about three times as hard and from another seed. In rev-vdW-DF2 that found a state over 0.1 eV lower (3% of a mean formation energy) in 6 of them, by at most 0.8 eV. The larger ones among them had had about 50 to 65 starts on PET-MAD, where later ones have 112."], "first_starts_that_became_something_else_on_PET-MAD": {"cyclo[C(CH3)CHN]*": 1}, "formation_energy_eV": {"reaction": "3 CH4(g) + NH3(g) → CH3C(CH)N* + 5.5 H2(g)", "rev-vdW-DF2": 2.92, "r²SCAN+rVV10": 3.25, "optB88-vdW": 2.95, "RPBE": 4.47, "range": "1.55 eV, 46% of their mean size (0.33 eV without RPBE)", "signs": "agree"}, "in_rev-vdW-DF2": {"bonded": "C to 3 Ni; C to 1 Ni; N to 3 Ni", "bonds_to_the_slab_Å": {"C1–Ni(s)": [1.9, 2.08, 2.15], "C3–Ni(s)": [2.05], "N8–Ni(s)": [1.83, 1.85, 1.99]}, "own_bonds_Å": {"C1–H2": 1.11, "C1–C3": 1.45, "C3–C4": 1.5, "C4–H5": 1.1, "C4–H6": 1.1, "C4–H7": 1.1, "C3–N8": 1.37}, "bader_charge_e": -0.85, "bader_charges_e": {"C1": -0.36, "H2": 0.05, "C3": 0.38, "C4": 0.03, "H5": 0.02, "H6": 0.03, "H7": 0.03, "N8": -1.03}, "work_function_eV": {"clean": 5.33, "with_it": 4.58}, "d_band_centre_of_the_bonded_atoms_when_clean_eV": -1.46, "moment_of_the_cell_μB": {"clean": 41.45, "with_it": 39.76}, "largest_move_of_a_slab_atom_Å": 0.15, "wavenumbers_cm-1": "105 119 165 246 278 326 385 485 562 608 670 861 959 999 1045 1210 1291 1346 1418 1423 2890 2940 3004 3035", "poses_and_their_eV_above_it_on_the_structures_mesh": [["C to 3 Ni; C to 1 Ni; N to 3 Ni", 0.0], ["C to 3 Ni; C to 1 Ni; N to 3 Ni", 0.14]], "structure_Å": "C1 0.00 0.00 1.48; H2 -0.62 0.61 2.17; C3 0.29 -1.33 1.98; C4 -0.31 -1.90 3.23; H5 -1.26 -1.41 3.47; H6 -0.48 -2.98 3.11; H7 0.38 -1.75 4.07; N8 1.13 -2.10 1.22; Ni(s) -0.32 -1.45 0.02; Ni(s) -1.44 0.73 0.06; Ni(s) 1.04 0.75 0.09; Ni(s) 1.05 -3.60 0.14; Ni(s) 2.33 -1.41 0.03"}, "run_times": ["a search for a fragment's poses with the learned potential PET-MAD (72 atoms): 967 s on 16 vCPUs (Intel Xeon).", "relaxations with a learned potential, and not DFT (72 atoms): 24 s on one shared H100.", "rev-vdW-DF2 relaxation of a slab, 3 runs (64 to 72 atoms): 78 to 253 s each on 16 vCPUs (AMD EPYC, Intel Xeon).", "rev-vdW-DF2 single point on a slab, with a search for lower electronic states, 3 runs (64 to 72 atoms): 145 to 459 s each on 16 vCPUs (AMD EPYC, Intel Xeon).", "r²SCAN+rVV10 single point on a slab, with a search for lower electronic states, 2 runs (64 to 72 atoms): 550 to 664 s each on 16 vCPUs (Intel Xeon).", "optB88-vdW single point on a slab, with a search for lower electronic states, 2 runs (64 to 72 atoms): 158 to 211 s each on 16 vCPUs (AMD EPYC).", "RPBE single point on a slab, with a search for lower electronic states, 2 runs (64 to 72 atoms): 181 to 316 s each on 16 vCPUs (Intel Xeon).", "rev-vdW-DF2 force constants of an adsorbate by finite differences in the DFT code, 2 runs (72 atoms): 1,012 to 1,680 s each on 16 vCPUs (Intel Xeon)."]}